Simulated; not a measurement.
{"material": "amorphous Al₉₅Sr₅ oxide", "family": "amorphous high-κ oxides", "design": {"base": "Al", "second": "Sr", "second_percent": 5, "third": null, "third_percent": 0, "fourth": null, "fourth_percent": 0, "nitrogen": 0}, "nominal_atomic_percent": {"Al": 38.38, "O": 59.6, "Sr": 2.02}, "method": "One cell of this glass, which learned potentials quenched from the melt and DFT then relaxed. One cell's values scatter about the glass's. Springs kept the hot anions from pairing. So fast a quench leaves more disorder than a real glass has, and the composition may really crystallise or unmix. VASP then calculated the cells in r²SCAN+rVV10 at one k-point, without spin. A learned potential proposes how the ions follow a strain or a field, and directions in which it slides are pinned. That can leave one cell's modulus a fifth too high. The moduli are Voigt's averages, an upper bound. Neighbours are counted within 1.32 times the cation's usual distance to its three nearest anions, and their means are over the cations. The mean bond length averages each kind of bond's median. The formation energy is from the elements' crystals and molecules, with no correction. The electrons' responses are plain r²SCAN's. The spectrum is of independent electrons on a finer mesh, with the empty bands raised by HSE06's shift. Tauc's line is fitted where α is 30,000 to 200,000 per cm, and no gap is given where it ends well below the cells' lowest transitions. The index is at 633 nm, from ε∞ in a finite field, with that spectrum's dispersion.", "check_against_measurements": {"summary": "Against measurements on dense films and bulk glasses of oxides and oxynitrides, this method's mean error, and its root-mean-square error in a change, were: density 1% low and 5% (45 cases); Young's modulus 18% low and 21% (29 cases); index 1% high and 3% (34 cases); dielectric constant κ 3% low and 37% (76 cases); Tauc gap 13% low and 23% (31 cases, and 1 with no value). Over amorphous materials of all sorts, they were 1% high and 2% for 50 bond lengths, and 1% high and 13% for 53 coordination numbers. No formation energy or thermal conductivity was compared.", "properties": {"density": {"bar": "met", "least_change_taken_as_resolved": "12%"}, "Young's modulus": {"bar": "missed, with an error in a change of 21% (23% among films), against a bar of 11% and 64% for predicting no change", "least_change_taken_as_resolved": "26%"}, "refractive index": {"bar": "missed, with an error in a change of 4.1% among films, against a bar of 3.5% and 19% for predicting no change", "least_change_taken_as_resolved": "7%"}, "dielectric constant κ": {"bar": "missed, with an error in a change of 37% (45% among films), against a bar of 15% and 90% for predicting no change", "least_change_taken_as_resolved": "57%"}, "Tauc gap": {"bar": "missed, with an error in a change of 23%, against a bar of 9% and 39% for predicting no change", "least_change_taken_as_resolved": "26%"}, "mean bond length": {"bar": "missed, with an error in a change of 2.7% among films, against a bar of 2% and 22% for predicting no change", "least_change_taken_as_resolved": "4%"}, "mean coordination number": {"bar": "missed, with an error in a change of 13% (15% among films), against a bar of 10% and 69% for predicting no change", "least_change_taken_as_resolved": "17%"}}}, "atoms_in_the_cell": {"Al": 38, "O": 59, "Sr": 2}, "density_g_per_cm3": 3.284, "youngs_modulus_gpa": 152.389, "mean_coordination": 4.75, "mean_bond_length_angstrom": 1.888, "formation_energy_ev_per_atom": -3.22, "static_dielectric_constant": 9.613, "refractive_index": 1.684, "tauc_gap_ev": 5.361, "bulk_modulus_gpa": 110.529, "shear_modulus_gpa": 59.985, "electronic_dielectric_constant": 2.794, "hse06_gap_between_levels_at_gamma_ev": 5.37, "failures": [], "structure_from_the_learned_potential": {"cubic_cell_side_angstrom": 10.286, "positions_angstrom": {"Al": [[4.914, 8.029, 4.693], [9.259, 2.649, 4.392], [3.909, 1.813, 1.984], [6.54, 2.164, 1.16], [9.128, 4.11, 1.594], [4.262, 10.253, 0.068], [1.052, 4.621, 5.934], [0.637, 7.187, 3.786], [8.514, 0.612, 7.683], [3.413, 6.236, 6.992], [6.379, 4.342, 3.074], [1.551, 0.813, 7.212], [0.638, 6.248, 8.309], [3.847, 9.148, 7.497], [1.673, 1.731, 4.43], [8.815, 5.466, 4.684], [0.762, 8.462, 6.818], [6.228, 2.649, 5.486], [4.692, 6.222, 9.383], [9.744, 9.1, 9.297], [3.88, 0.463, 4.853], [7.118, 0.206, 4.886], [4.091, 5.04, 4.716], [1.879, 4.02, 2.963], [8.547, 7.186, 1.516], [7.848, 8.079, 3.911], [9.353, 1.05, 1.593], [5.468, 7.504, 1.55], [7.087, 5.1, 10.091], [1.241, 4.723, 0.514], [8.059, 3.741, 7.404], [7.311, 9.509, 0.38], [1.412, 0.097, 0.717], [3.068, 9.177, 2.798], [2.105, 7.641, 0.68], [0.078, 9.928, 4.012], [0.082, 2.406, 9.147], [4.187, 5.018, 1.441]], "O": [[7.719, 5.111, 8.414], [0.91, 3.434, 4.535], [5.63, 5.71, 2.296], [8.838, 8.531, 0.483], [3.79, 6.713, 0.647], [2.823, 4.772, 5.904], [1.267, 6.277, 9.993], [10.193, 10.202, 7.572], [5.116, 1.499, 0.457], [1.061, 8.895, 10.045], [0.443, 8.479, 5.053], [8.145, 4.564, 3.261], [4.411, 7.551, 8.002], [7.584, 3.477, 0.733], [7.571, 10.167, 6.514], [0.396, 4.701, 7.571], [1.742, 7.724, 2.518], [5.604, 4.121, 4.683], [8.027, 9.859, 9.032], [9.846, 7.698, 8.058], [5.464, 2.949, 2.379], [6.411, 8.842, 4.639], [2.132, 9.46, 7.332], [1.575, 2.124, 8.31], [10.244, 3.68, 0.021], [10.196, 0.972, 10.27], [4.253, 0.097, 8.615], [2.761, 4.038, 0.985], [2.762, 1.227, 0.66], [0.298, 5.834, 4.857], [7.092, 7.856, 2.254], [4.221, 0.357, 3.026], [0.539, 4.859, 2.157], [5.434, 1.136, 5.241], [0.314, 10.258, 2.217], [5.268, 4.585, 10.248], [7.859, 6.796, 5.202], [2.666, 1.446, 5.882], [3.022, 9.198, 1.009], [0.022, 1.205, 4.893], [4.371, 7.978, 3.042], [4.072, 9.19, 5.712], [3.278, 5.084, 3.184], [9.476, 2.517, 2.54], [6.304, 6.808, 10.002], [6.473, 3.013, 7.137], [8.564, 5.659, 0.774], [7.616, 1.969, 4.553], [3.715, 5.196, 8.338], [9.332, 7.227, 3.078], [7.636, 0.742, 1.296], [8.571, 9.735, 3.92], [5.599, 9.131, 0.567], [2.649, 2.436, 3.125], [4.537, 6.54, 5.533], [8.936, 2.297, 8.078], [1.774, 6.956, 7.102], [8.828, 3.975, 5.723], [2.06, 10.172, 3.986]], "Sr": [[7.238, 7.585, 7.485], [4.117, 2.82, 8.691]]}}, "structure_relaxed_by_dft": {"cubic_cell_side_angstrom": 10.274, "positions_angstrom": {"Al": [[4.917, 8.016, 4.686], [9.254, 2.645, 4.389], [3.905, 1.818, 1.981], [6.532, 2.152, 1.165], [9.118, 4.105, 1.596], [4.25, 10.247, 0.069], [1.055, 4.614, 5.929], [0.639, 7.165, 3.777], [8.491, 0.613, 7.673], [3.408, 6.221, 6.986], [6.377, 4.335, 3.065], [1.555, 0.81, 7.205], [0.631, 6.235, 8.3], [3.84, 9.134, 7.482], [1.672, 1.735, 4.437], [8.799, 5.457, 4.684], [0.754, 8.447, 6.808], [6.221, 2.644, 5.477], [4.685, 6.214, 9.372], [9.728, 9.099, 9.276], [3.874, 0.457, 4.84], [7.111, 0.209, 4.87], [4.097, 5.033, 4.712], [1.88, 4.015, 2.958], [8.549, 7.181, 1.507], [7.847, 8.077, 3.899], [9.344, 1.043, 1.599], [5.462, 7.497, 1.541], [7.079, 5.095, 10.084], [1.239, 4.715, 0.51], [8.046, 3.739, 7.397], [7.297, 9.489, 0.384], [1.414, 0.1, 0.707], [3.064, 9.161, 2.793], [2.096, 7.636, 0.674], [0.09, 9.915, 4.009], [0.075, 2.404, 9.138], [4.179, 5.019, 1.444]], "O": [[7.705, 5.109, 8.406], [0.905, 3.43, 4.533], [5.628, 5.707, 2.295], [8.832, 8.52, 0.471], [3.782, 6.71, 0.65], [2.824, 4.763, 5.894], [1.262, 6.273, 9.984], [10.174, 10.186, 7.578], [5.116, 1.5, 0.447], [1.058, 8.888, 10.02], [0.445, 8.461, 5.043], [8.139, 4.561, 3.256], [4.398, 7.539, 7.999], [7.568, 3.474, 0.743], [7.561, 10.147, 6.498], [0.393, 4.687, 7.56], [1.741, 7.71, 2.515], [5.61, 4.12, 4.679], [8.004, 9.857, 9.025], [9.833, 7.686, 8.045], [5.453, 2.942, 2.38], [6.405, 8.84, 4.611], [2.127, 9.443, 7.305], [1.567, 2.118, 8.305], [10.225, 3.674, 0.028], [10.178, 0.973, 10.261], [4.23, 0.1, 8.601], [2.756, 4.032, 0.997], [2.76, 1.235, 0.659], [0.293, 5.821, 4.853], [7.091, 7.856, 2.239], [4.216, 0.354, 3.011], [0.538, 4.853, 2.156], [5.428, 1.134, 5.223], [0.328, 10.249, 2.216], [5.262, 4.587, 10.243], [7.843, 6.794, 5.189], [2.674, 1.448, 5.883], [3.012, 9.192, 1.005], [0.024, 1.201, 4.9], [4.372, 7.967, 3.034], [4.078, 9.176, 5.705], [3.279, 5.076, 3.183], [9.469, 2.514, 2.541], [6.295, 6.806, 10.004], [6.461, 3.003, 7.133], [8.556, 5.651, 0.776], [7.61, 1.967, 4.545], [3.705, 5.183, 8.334], [9.322, 7.223, 3.071], [7.627, 0.735, 1.3], [8.569, 9.731, 3.907], [5.581, 9.123, 0.567], [2.644, 2.431, 3.126], [4.531, 6.534, 5.53], [8.916, 2.296, 8.073], [1.768, 6.939, 7.09], [8.807, 3.964, 5.717], [2.071, 10.16, 3.995]], "Sr": [[7.238, 7.578, 7.476], [4.109, 2.81, 8.682]]}}, "run_times": ["melt and quench on the learned potential PET-MAD-S 1.6 (with VASP's single points, to correct its pressure), 6 runs (99 atoms): 6,244 to 6,448 s each on 4 vCPUs (AMD EPYC).", "r²SCAN+rVV10 relaxation in VASP, 6 runs (99 atoms): 257 to 496 s each on 16 vCPUs (AMD EPYC).", "r²SCAN response to a field in VASP, 4 runs (99 atoms): 423 to 907 s each on 16 vCPUs (AMD EPYC, Intel Xeon).", "r²SCAN+rVV10 force constants in VASP, 4 runs (99 atoms): 330 to 560 s each on 16 vCPUs (AMD EPYC).", "r²SCAN+rVV10 elastic constants in VASP, 6 runs (99 atoms): 616 to 880 s each on 16 vCPUs (AMD EPYC).", "HSE06 levels in VASP, 4 runs (99 atoms): 70 to 197 s each on 16 vCPUs (AMD EPYC).", "r²SCAN optical spectrum in VASP, 4 runs (99 atoms): 273 to 503 s each on 16 vCPUs (AMD EPYC, Intel Xeon)."]}